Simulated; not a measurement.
{"formula": "InVO4", "space_group": "Pnc2", "property": "band gap under pressure", "method": {"name": "r²SCAN, from cells of slightly less and more volume with the shape and atoms relaxed, at 0 K", "program": "dft", "known_error": "In our tests of r²SCAN on nine mostly stiff crystals without moments, the gap's dE/d ln V was on average 1.0 eV from the measured one and its dE/dP 7 meV per GPa, though a soft crystal's error per GPa can be many times that."}, "notes": ["The remaining notes are on the crystal's structure and ground state.", "In our tests on thirteen oxides of pentavalent V, the gap in r²SCAN was from 13% narrower than the measured one to 30% wider, and more often wider."], "caution": "Some of these results are doubtful; see the notes after them.", "values": {"gap_slope_with_pressure_meV_per_GPa": 2.1, "gap_slope_with_log_volume_eV": -0.29, "least_direct_gap_slope_with_log_volume_eV": -0.85, "hydrostatic_bulk_modulus_GPa": 138}, "measured": ["Measured on InVO4 (CrVO4-type, Cmcm): bulk modulus 69 GPa.", "Measured on InVO4 (Cmcm): bulk modulus 69 GPa (powder, synchrotron X-ray diffraction in a diamond-anvil cell).", "Measured on InVO4 (phase II): pressure slope of the gap 13.5 meV/GPa (optical absorption)."], "structure": {"cell": {"a": 4.983, "b": 4.666, "c": 5.879}, "sites": [["In", "2a", 0, 0, 0], ["V", "2b", 0.5, 0, 0.3796], ["O", "4c", 0.2053, 0.1985, 0.2897], ["O", "4c", 0.35, 0.7393, 0.057]], "relaxed_in": "r²SCAN", "starting_structure": "a calculated one from the Alexandria database"}, "ground_state": {"method": "r²SCAN", "program": "dft", "energy_above_hull_meV_per_atom": 60, "band_gap_eV": 2.57, "magnetic_order": "none"}, "notes_on_the_results": {"notes": ["With 2% less and more volume (steps of 0.02 in ln V), and the shape and atoms relaxed, the pressure changes by +2.93 and −2.59 GPa, which is a bulk modulus of 138 GPa. Each 1% of volume changes a by 0.12%, b by 0.26% and c by 0.63%.", "The r²SCAN gap changes by +4 meV when squeezed and by −7 meV when stretched, so dE/d ln V is −0.29 eV and dE/dP is 2.1 meV per GPa.", "The least direct gap changes by +16 meV when squeezed and by −18 meV when stretched, so its dE/d ln V is −0.85 eV and its dE/dP is 6.2 meV per GPa.", "A slope of under 1 eV in the volume is within the method's error, so even its sign is unsure.", "The remaining notes are on the crystal's structure and ground state.", "The crystal lies 60 meV per atom above another structure of this formula, a measured one (COD 2106117) in space group Cmcm."]}, "run_times": {"this_property": ["r²SCAN relaxation in a fixed cell, 6 runs (12 atoms, 256 k-points): from 10 s (2 steps) to 18 s (4 steps) on 16 vCPUs (AMD EPYC), summing to 86 s.", "r²SCAN single point with band energies, 3 runs (12 atoms, 72 k-points): from 15 s (bands at 55 k-points) to 18 s (bands at 69 k-points) on 4 vCPUs (AMD EPYC), summing to 51 s.", "Together these used 26 vCPU-minutes."]}}